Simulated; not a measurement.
{"material": "amorphous SiO₂/largely crystalline HfO₂ with an oxide layer of Pm, at 10.9×10¹⁴ cations/cm²", "family": "thinner and thicker dipole layers between amorphous silica and largely crystalline hafnia", "design": {"dopant": "Pm", "codopant": null, "share": 50, "cations": 12}, "added_cations_1e14_per_cm2": {"Pm": 10.88}, "method": "Learned potentials made this structure. NEP89 quenched the two films, and PET-MAD relaxed them, and then, with every mass set to 25 u, melted the middle of the stack at 5000 K, held it at 3200 K for 4.5 ps, cooled it to 1400 K in 9 ps and then to 100 K, and relaxed it. r²SCAN in our DFT code at 500 eV (PAW, Γ point, dipole correction) then relaxed it for up to 12 steps, towards 0.12 eV/Å. Atoms tagged 0 stayed where the potentials put them, and those tagged 2 moved as one body. The undoped stacks' and crystalline oxides' values were calculated beforehand in our DFT code, with the same PAW files. A threshold shift is the vacuum step of a blank, which is the same stack with a layer of HfO₂, less this stack's. The learned potential is poor for open 4f shells, so it melted La in place of Pm, and only the DFT relaxation tells the two apart. There Pm is trivalent, with its 4f electrons held in the core, so their levels are left out of the gap. The blank's layer has as many cations as this one. What HSE06 adds to the blank is taken from a blank with eight. No cell was tested for whether bonds still join the silica to the hafnia.", "check_against_measurements": "At this dose the method failed its check. With La, Al and Y, mean shifts from the blank were 0.37 V off, where predicting no shift gives 0.29, though the three came out in the measured order. From the stack with no layer, which wasn't the check's zero, they were 0.20 V off. The measured values were interpolated or scaled from other doses, and the other elements and quantities are unchecked at this one. No measured shift was compared for Pm.", "limits": "There is no silicon channel, gate metal or fixed charge, and the layer was put at the interface by hand. The potentials have no explicit long-range electrostatics. PET-MAD's energies favour large dipoles more than r²SCAN's do, so it probably exaggerates differences between layers. The slab's free faces can set its gap. The melt's height is fixed by an assumed volume for each oxide, which the added thickness mostly repeats.", "note": "This is one small glass. Its step scatters from glass to glass by 0.6 to 1.2 V, depending on the layer, so only the mean of many is a prediction. A state's shares are as our DFT code divides it among the atoms, and another division would give other shares.", "caution": "Some of these results are doubtful; see the notes after them.", "zero_of_the_shifts": "The blank only adds HfO₂ to HfO₂, which should shift nothing, yet its vacuum step lies 0.41 ± 0.05 V from that of the stack with no layer, for an unknown cause. So the zero of these shifts is unsure by about that much, and those from the blank were mostly more negative than the measured ones.", "threshold_shift_of_all_cells_V": {"mean": -0.833, "standard_error": 0.078, "cells": 128, "mean_from_the_stack_with_no_layer": -0.423}, "r2SCAN": {"vacuum_step_hafnia_less_silica_eV": -0.377, "slab_gap_eV": 4.149, "highest_filled_state_shares": {"O": 0.95, "Si": 0.0, "Hf": 0.01, "Pm": 0.04}, "lowest_empty_state_shares": {"O": 0.65, "Si": 0.17, "Hf": 0.01, "Pm": 0.18}, "threshold_shift_V": -0.735, "largest_force_left_eV_per_angstrom": 0.115, "dopants": {"Pm": {"effective_coordination_number": 5.21, "oxygen_bond_angstrom": 2.347, "share_of_its_oxygens_on_Si": 0.41, "share_of_its_oxygens_on_Hf": 0.59}}, "Si_O_Si_bridges": 40, "oxygens_on_one_Si": 16, "O_O_bonds": 0}, "structure_from_the_learned_potentials": {"cell_angstrom": [10.5, 10.5, 31.0], "elements": "O O O Si O Si Si Si O O O O O O Si O Si Si O O O O O O Si O Si O O Si Si Si O Si O O O Si Si O O O O O O O O Si O O O Si O Si O O O O O O Si O Si O Si O Si O Si O Si O O O O O O O Hf O O O O O O Hf Hf Hf O Hf O Hf O O Hf O O O O O O O O O O Hf O O Hf O O O O Hf O Hf Hf O O O O Hf O Hf O O Hf O O O Hf Hf O O Hf Hf Hf Hf O Hf Hf O O Hf O Pm Pm Pm O O O Pm O Pm Pm O O Pm O O O O Pm O O Pm Pm O O O O Pm O Pm", "tags": "101000111111111001111000110001010101111100111011101011100000001001110000112112112122122211111222121211211222112211112222212112211111212222212221111111111111111111111111111111", "positions_angstrom": [[3.843, 8.946, 10.844], [4.009, 0.845, 5.774], [5.874, 2.545, 12.845], [4.506, 9.771, 5.889], [3.148, 3.468, 6.241], [2.521, 4.906, 6.837], [3.209, 4.87, 9.767], [8.249, 3.109, 8.878], [5.729, 10.416, 12.273], [0.125, 5.578, 11.545], [10.488, 2.729, 11.478], [10.032, 8.178, 10.466], [1.886, 4.101, 10.242], [8.378, 6.204, 10.352], [6.133, 10.498, 16.18], [4.399, 2.02, 8.134], [7.486, 9.611, 6.08], [5.343, 2.709, 9.235], [8.385, 7.332, 16.097], [5.848, 1.728, 10.372], [8.988, 7.353, 12.734], [7.993, 0.663, 5.939], [10.472, 0.589, 6.323], [8.596, 8.468, 5.666], [6.355, 1.38, 11.904], [5.994, 7.838, 11.876], [9.773, 7.464, 6.222], [3.448, 8.718, 5.177], [9.188, 4.302, 8.351], [3.975, 9.377, 17.689], [3.411, 1.947, 6.836], [8.097, 4.39, 14.351], [0.634, 7.739, 5.332], [3.153, 0.539, 15.479], [2.069, 1.305, 7.494], [2.934, 9.677, 16.454], [1.864, 7.924, 12.057], [9.483, 6.831, 11.299], [0.921, 4.111, 11.583], [6.663, 3.358, 8.491], [2.666, 6.396, 6.129], [0.243, 10.16, 8.719], [3.788, 0.16, 18.661], [4.572, 3.964, 10.04], [6.834, 5.229, 13.796], [9.349, 5.873, 6.149], [6.06, 9.728, 9.856], [2.722, 7.78, 10.734], [1.819, 7.976, 9.389], [8.902, 1.745, 8.217], [2.214, 1.694, 16.169], [9.834, 4.478, 6.862], [3.441, 6.256, 10.609], [8.871, 2.653, 11.789], [8.201, 3.33, 10.475], [1.863, 9.152, 7.018], [10.144, 7.732, 7.798], [6.03, 9.548, 5.307], [9.42, 3.087, 6.057], [0.948, 4.583, 7.011], [9.185, 1.55, 6.617], [3.348, 5.159, 8.195], [5.404, 9.203, 11.243], [7.209, 9.273, 7.643], [2.166, 7.961, 5.903], [10.186, 0.758, 14.484], [0.293, 8.51, 9.072], [8.038, 1.256, 11.902], [1.078, 0.036, 7.379], [4.611, 9.432, 7.486], [5.838, 8.989, 8.441], [5.655, 7.423, 8.829], [2.862, 4.12, 21.91], [4.554, 3.847, 15.965], [1.613, 4.303, 25.77], [5.503, 9.23, 17.072], [0.84, 7.792, 21.984], [4.052, 0.794, 25.82], [8.292, 0.717, 18.65], [0.388, 4.25, 22.223], [1.648, 2.556, 23.814], [7.174, 9.795, 15.189], [1.612, 0.803, 25.767], [6.865, 7.797, 25.771], [0.382, 0.851, 22.228], [5.49, 4.297, 24.297], [0.242, 4.3, 24.295], [8.158, 6.046, 25.395], [0.545, 5.738, 19.972], [1.581, 2.528, 21.686], [3.402, 9.178, 21.037], [1.638, 5.809, 21.681], [0.877, 9.908, 19.85], [4.055, 4.296, 25.821], [5.49, 0.795, 24.298], [9.303, 0.799, 25.823], [2.916, 0.901, 21.961], [1.65, 9.548, 23.813], [5.777, 9.549, 20.109], [9.306, 4.298, 25.82], [5.982, 6.255, 16.777], [7.855, 3.406, 15.604], [9.621, 2.551, 24.005], [9.894, 0.925, 17.494], [8.288, 7.863, 21.459], [8.156, 9.546, 25.396], [9.626, 9.551, 24.007], [4.373, 2.546, 24.007], [4.415, 0.68, 20.613], [5.785, 4.508, 21.93], [6.9, 6.048, 23.811], [9.624, 6.048, 24.001], [0.202, 7.708, 17.458], [4.31, 4.018, 20.482], [5.697, 7.758, 22.141], [9.714, 4.223, 19.452], [8.155, 2.548, 25.398], [4.375, 9.545, 24.005], [6.901, 9.542, 23.814], [6.864, 4.3, 25.767], [1.614, 7.797, 25.764], [7.196, 7.296, 17.853], [1.651, 6.045, 23.808], [9.989, 5.994, 16.704], [8.38, 4.766, 20.978], [4.375, 6.046, 24.004], [0.239, 0.801, 24.297], [3.009, 2.399, 20.025], [4.506, 4.589, 18.637], [5.557, 2.368, 20.163], [7.048, 9.486, 21.647], [1.621, 9.764, 21.725], [9.306, 7.796, 25.817], [5.813, 0.663, 22.178], [0.242, 7.797, 24.292], [5.493, 7.795, 24.298], [2.906, 6.045, 25.393], [2.905, 2.547, 25.396], [4.055, 7.795, 25.821], [7.128, 6.172, 21.603], [2.906, 9.544, 25.395], [6.898, 2.546, 23.814], [6.862, 0.796, 25.767], [4.553, 7.745, 20.329], [4.801, 0.773, 15.607], [7.493, 2.566, 21.51], [0.894, 10.084, 12.909], [6.26, 6.011, 10.363], [3.771, 7.946, 18.398], [0.574, 8.571, 14.45], [1.793, 4.08, 12.928], [1.585, 1.27, 18.469], [8.208, 0.339, 20.667], [7.057, 7.54, 14.085], [1.381, 6.44, 13.843], [0.346, 2.666, 20.019], [10.221, 4.076, 17.512], [10.453, 2.684, 15.473], [3.642, 6.093, 14.41], [1.346, 5.604, 16.021], [2.738, 0.331, 13.959], [6.817, 1.022, 17.27], [4.352, 3.984, 13.828], [8.756, 3.477, 13.148], [6.326, 6.737, 19.754], [9.686, 9.418, 16.031], [6.262, 3.565, 17.394], [8.656, 6.005, 18.414], [8.175, 2.735, 19.099], [8.246, 9.134, 18.298], [3.413, 6.18, 20.706], [3.578, 5.87, 16.799], [9.468, 5.212, 14.8], [10.092, 7.956, 19.678]]}, "structure_after_r2SCAN": {"cell_angstrom": [10.5, 10.5, 31.0], "elements": "O O O Si O Si Si Si O O O O O O Si O Si Si O O O O O O Si O Si O O Si Si Si O Si O O O Si Si O O O O O O O O Si O O O Si O Si O O O O O O Si O Si O Si O Si O Si O Si O O O O O O O Hf O O O O O O Hf Hf Hf O Hf O Hf O O Hf O O O O O O O O O O Hf O O Hf O O O O Hf O Hf Hf O O O O Hf O Hf O O Hf O O O Hf Hf O O Hf Hf Hf Hf O Hf Hf O O Hf O Pm Pm Pm O O O Pm O Pm Pm O O Pm O O O O Pm O O Pm Pm O O O O Pm O Pm", "tags": "101000111111111001111000110001010101111100111011101011100000001001110000112112112122122211111222121211211222112211112222212112211111212222212221111111111111111111111111111111", "positions_angstrom": [[3.787, 8.982, 10.865], [4.009, 0.845, 5.774], [5.742, 2.653, 12.827], [4.506, 9.771, 5.889], [3.148, 3.468, 6.241], [2.521, 4.906, 6.837], [3.196, 4.918, 9.776], [8.243, 3.113, 8.876], [5.655, 10.488, 12.266], [0.067, 5.632, 11.597], [10.463, 2.818, 11.575], [9.953, 8.167, 10.43], [1.85, 4.169, 10.233], [8.272, 6.163, 10.418], [5.897, 10.579, 16.062], [4.399, 2.02, 8.134], [7.486, 9.611, 6.08], [5.339, 2.748, 9.229], [8.24, 7.453, 16.0], [5.813, 1.773, 10.378], [8.917, 7.474, 12.693], [7.993, 0.663, 5.939], [10.472, 0.589, 6.323], [8.596, 8.468, 5.666], [6.275, 1.469, 11.936], [5.946, 7.896, 11.864], [9.773, 7.464, 6.222], [3.448, 8.718, 5.177], [9.188, 4.302, 8.351], [3.728, 9.42, 17.528], [3.411, 1.947, 6.836], [7.988, 4.522, 14.325], [0.634, 7.739, 5.332], [2.892, 0.595, 15.37], [2.069, 1.305, 7.494], [2.722, 9.686, 16.274], [1.772, 7.957, 12.089], [9.397, 6.847, 11.298], [0.907, 4.191, 11.603], [6.664, 3.355, 8.47], [2.666, 6.396, 6.129], [0.243, 10.16, 8.719], [3.478, 0.198, 18.5], [4.593, 4.045, 10.03], [6.75, 5.387, 13.729], [9.349, 5.873, 6.149], [6.004, 9.756, 9.844], [2.665, 7.821, 10.786], [1.784, 7.987, 9.419], [8.902, 1.745, 8.217], [1.908, 1.688, 16.119], [9.834, 4.478, 6.862], [3.422, 6.305, 10.625], [8.83, 2.703, 11.829], [8.211, 3.314, 10.466], [1.863, 9.152, 7.018], [10.144, 7.732, 7.798], [6.03, 9.548, 5.307], [9.42, 3.087, 6.057], [0.948, 4.583, 7.011], [9.185, 1.55, 6.617], [3.348, 5.159, 8.195], [5.344, 9.271, 11.243], [7.209, 9.273, 7.643], [2.166, 7.961, 5.903], [9.927, 0.705, 14.464], [0.267, 8.517, 9.081], [7.957, 1.329, 11.966], [1.078, 0.036, 7.379], [4.611, 9.432, 7.486], [5.838, 8.989, 8.441], [5.655, 7.423, 8.829], [2.596, 4.209, 21.725], [4.358, 3.891, 15.844], [1.357, 4.406, 25.586], [5.289, 9.321, 16.978], [0.57, 7.898, 21.793], [3.796, 0.897, 25.635], [8.053, 0.849, 18.53], [0.131, 4.349, 22.025], [1.392, 2.659, 23.629], [6.972, 9.855, 15.112], [1.356, 0.906, 25.582], [6.609, 7.9, 25.586], [0.139, 0.944, 22.051], [5.234, 4.4, 24.112], [-0.014, 4.402, 24.11], [7.902, 6.149, 25.21], [0.283, 5.88, 19.815], [1.319, 2.616, 21.5], [3.154, 9.265, 20.853], [1.385, 5.911, 21.502], [0.603, 10.009, 19.682], [3.799, 4.399, 25.636], [5.234, 0.898, 24.113], [9.047, 0.902, 25.638], [2.666, 0.993, 21.781], [1.394, 9.65, 23.628], [5.535, 9.646, 19.933], [9.05, 4.401, 25.636], [5.873, 6.247, 16.698], [7.677, 3.552, 15.581], [9.365, 2.653, 23.82], [9.661, 1.069, 17.348], [8.032, 7.978, 21.241], [7.9, 9.648, 25.211], [9.37, 9.654, 23.822], [4.117, 2.648, 23.822], [4.144, 0.767, 20.428], [5.518, 4.587, 21.744], [6.644, 6.151, 23.627], [9.368, 6.151, 23.817], [-0.01, 7.894, 17.436], [4.038, 4.113, 20.303], [5.451, 7.862, 21.965], [9.48, 4.318, 19.338], [7.899, 2.65, 25.213], [4.119, 9.648, 23.82], [6.645, 9.645, 23.629], [6.608, 4.403, 25.583], [1.358, 7.899, 25.58], [7.016, 7.386, 17.738], [1.395, 6.147, 23.624], [9.899, 6.141, 16.644], [8.103, 4.811, 20.866], [4.119, 6.148, 23.82], [-0.017, 0.904, 24.112], [2.751, 2.472, 19.833], [4.311, 4.699, 18.479], [5.296, 2.464, 19.933], [6.796, 9.614, 21.472], [1.372, 9.852, 21.544], [9.05, 7.899, 25.632], [5.54, 0.784, 21.992], [-0.014, 7.9, 24.108], [5.237, 7.898, 24.113], [2.65, 6.148, 25.208], [2.649, 2.65, 25.211], [3.799, 7.898, 25.636], [6.898, 6.272, 21.436], [2.65, 9.647, 25.21], [6.642, 2.649, 23.63], [6.606, 0.899, 25.583], [4.314, 7.828, 20.165], [4.55, 0.831, 15.485], [7.095, 2.697, 21.299], [0.65, 9.958, 13.044], [6.156, 6.105, 10.434], [3.56, 7.968, 18.21], [0.353, 8.466, 14.55], [1.869, 4.229, 12.885], [1.336, 1.299, 18.373], [7.908, 0.542, 20.547], [7.083, 7.673, 13.99], [1.315, 6.463, 13.858], [0.113, 2.734, 19.82], [10.033, 4.198, 17.409], [10.062, 2.616, 15.549], [3.533, 6.222, 14.341], [1.276, 5.835, 16.039], [2.473, 0.39, 13.85], [6.576, 1.142, 17.132], [4.282, 4.172, 13.752], [8.642, 3.55, 13.165], [6.094, 6.827, 19.602], [9.475, 9.476, 16.053], [6.032, 3.643, 17.292], [8.49, 6.157, 18.338], [7.898, 2.879, 18.935], [8.06, 9.274, 18.204], [3.172, 6.271, 20.555], [3.506, 5.939, 16.654], [9.383, 5.299, 14.764], [9.844, 8.049, 19.58]]}, "notes_on_the_results": {"known_limit": "Where our DFT code holds a lanthanide's 4f shell in the core, it uses pslibrary's PAW files with an added f projector. That projector was set by agreement with VASP, so a repeat in VASP isn't wholly independent. "}, "run_times": ["melt and quench of 2 cells with the learned potential PET-MAD, 64 runs (174 atoms): 4,081 to 6,000 s each on 4 vCPUs (AMD EPYC).", "r²SCAN relaxation in our DFT code, 128 runs (174 atoms): 169 to 997 s each on 16 vCPUs (AMD EPYC, Intel Xeon).", "HSE06 single point in our DFT code, 4 runs (174 atoms): 548 to 1,548 s each on 16 vCPUs (AMD EPYC, Intel Xeon)."]}